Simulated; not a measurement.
{"formula": "Ge2TeSe", "space_group": "R-3m", "property": "elastic stiffness", "method": {"name": "r²SCAN, from the stresses under strains of about 1% with the atoms relaxed, at 0 K", "program": "dft", "known_error": "In our tests of r²SCAN on semiconductors and insulators without moments, the bulk modulus was typically 6% from the measured one (167 crystals), and the shear modulus 4%, mostly too high (57)."}, "notes": ["The constants are the independent ones, in Voigt's notation, with x along a and y in the plane of a and b.", "The first three moduli are a polycrystal's, as Hill's means of Reuss's and Voigt's bounds, and they give the sound speeds and the Debye temperature. The hydrostatic bulk modulus is a single crystal's, in the limit of zero pressure. The minimum conductivity is Cahill's estimate of what vibrations alone would carry in the same solid fully disordered, at high temperature, and isn't the crystal's.", "An elastically stable crystal can still have unstable vibrations.", "The values leave out spin–orbit coupling.", "The remaining notes are on the crystal's structure and ground state.", "The ground state's two gaps alone don't show whether spin–orbit coupling has inverted the bands.", "With spin–orbit coupling a gap in r²SCAN is usually too narrow, unless the bands are inverted, so it needn't be nearer the real one than the gap without."], "caution": "The crystal's structure or ground state is in some doubt; see the notes after the results.", "structure": {"cell": {"a": 4.108, "c": 20.02}, "sites": [["Ge", "6c", 0, 0, 0.2447], ["Te", "3a", 0, 0, 0], ["Se", "3b", 0, 0, 0.5]], "relaxed_in": "r²SCAN", "starting_structure": "a calculated one from the Materials Project"}, "values": {"bulk_modulus_GPa": 56.6, "shear_modulus_GPa": 46.7, "young_modulus_GPa": 110, "poisson_ratio": 0.18, "elastically_stable": true, "elastic_constants_GPa": {"C11": 115, "C12": 20.4, "C13": 34.9, "C33": 98.0, "C44": 63.9, "C14": 21.5}, "density_g_per_cm3": 5.99, "hydrostatic_bulk_modulus_GPa": 56.6, "bulk_modulus_bounds_GPa": [56.6, 56.6], "shear_modulus_bounds_GPa": [42.4, 50.9], "universal_anisotropy_index": 1.0, "bulk_over_shear_modulus": 1.21, "young_moduli_along_x_y_z_GPa": [93.2, 93.2, 80.0], "linear_compressibilities_along_x_y_z_per_TPa": [5.81, 5.81, 6.07], "longitudinal_sound_speed_km_per_s": 4.45, "transverse_sound_speed_km_per_s": 2.79, "mean_sound_speed_km_per_s": 3.07, "debye_temperature_K": 316, "minimum_lattice_thermal_conductivity_W_per_m_K": 0.66}, "measured": ["Measured on Ge2TeSe (alloy, R3m): bulk modulus 43 GPa (synchrotron powder XRD in a diamond anvil cell)."], "ground_state": {"method": "r²SCAN", "program": "dft", "energy_above_hull_meV_per_atom": 97, "magnetic_order": "none"}, "notes_on_the_results": {"notes": ["The remaining notes are on the crystal's structure and ground state.", "In r²SCAN, a gap as narrow as this crystal's is often half the real one, or less."]}, "run_times": {"this_property": ["r²SCAN relaxation in a fixed cell for the elastic constants, 2 runs (4 atoms, 18×18×18 k-mesh): 2.1 min (4 steps) and 2.8 min (3 steps) on 16 vCPUs (AMD EPYC).", "r²SCAN relaxation in a fixed cell for the elastic constants, 2 runs (4 atoms, 18×18×18 k-mesh): 61 s (4 steps) and 74 s (5 steps) on one H100 GPU.", "Together these used 79 vCPU-minutes and 2.2 min of an H100."]}}